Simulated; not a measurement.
{"formula": "Na2CdPdCl6", "space_group": "P1", "property": "effective masses", "method": {"name": "r²SCAN+rVV10 without spin–orbit coupling or phonons, as the bare bands' conductivity masses, averaged over each edge's carriers at 300 K", "program": "The DFT code and BoltzTraP2 26.3.1"}, "notes": ["A carrier's mass is the harmonic mean over directions.", "The distance to the next band is the least at one k-point, among the states within 0.1 eV of the edge.", "Coordinates of k are in the reciprocal axes of the conventional cell.", "The remaining notes are on the crystal's structure and ground state.", "In our tests on compounds of Rh, Ir, Pd, Pt or Au with oxygen or a halogen, the gap in r²SCAN+rVV10 was typically 30 to 50% narrower than HSE06's, which may itself be too wide."], "caution": "Some of these results are doubtful; see the notes after them.", "structure": {"cell": {"a": 6.373, "b": 6.905, "c": 6.852, "alpha": 63.57, "beta": 65.49, "gamma": 89.38}, "sites": [["Na", "1a", 0, 0, 0], ["Na", "1a", 0.4743, 0.504, 0.015], ["Cd", "1a", 0.7842, 0.4099, 0.4278], ["Pd", "1a", 0.2945, 0.926, 0.4141], ["Cl", "1a", 0.0703, 0.1635, 0.2674], ["Cl", "1a", 0.1962, 0.6975, 0.2832], ["Cl", "1a", 0.381, 0.164, 0.5391], ["Cl", "1a", 0.5461, 0.7126, 0.5338], ["Cl", "1a", 0.695, 0.2139, 0.8596], ["Cl", "1a", 0.8854, 0.633, -0.0119]], "relaxed_in": "r²SCAN+rVV10", "starting_structure": "a calculated one from the Alexandria database"}, "values": {"electron_mass_mₑ": 4.5, "electron_masses_by_direction_mₑ": {"at 6° from b": 2.3, "at 14° from [1−11]": 5.2, "at 24° from [10−1]": 35}, "electron_density_of_states_mass_mₑ": 8.0, "effective_density_of_conduction_states_at_300_K_per_cm3": 5.7e+20, "conduction_bottom_at": "near k = (0.33, 0.5, 0.17)", "distance_to_the_next_conduction_band_eV": 2.6, "hole_mass_mₑ": 3.0, "hole_masses_by_direction_mₑ": {"at 17° from the normal to the ab plane": 1.5, "at 7° from [111]": 5.2, "at 10° from [1−10]": 7.1}, "hole_density_of_states_mass_mₑ": 3.2, "effective_density_of_valence_states_at_300_K_per_cm3": 1.4e+20, "valence_top_at": "Γ", "distance_to_the_next_valence_band_eV": 0.39}, "ground_state": {"method": "r²SCAN+rVV10", "program": "dft", "energy_above_hull_meV_per_atom": 64, "magnetic_order": "none"}, "notes_on_the_results": {"notes": ["The gap of these bands, 1.40 eV, is well under HSE06's with spin–orbit coupling, 2.65, so their edges may be other states than the real ones, or have other shapes.", "The remaining notes are on the crystal's structure and ground state.", "The crystal's relaxation moved far from the starting structure."], "on_the_method": {"known_error": "We have no test on bands as narrow as its electrons' and holes', whose masses depend strongly on the functional, and whose real carriers often hop as small polarons."}}, "run_times": {"this_property": ["r²SCAN+rVV10 single point with band energies, 5 runs (10 atoms, 48 k-points): from 8 s (bands at 128 k-points) to 49 s (bands at 302 k-points) on 16 vCPUs (Intel Xeon), summing to 1.9 min.", "r²SCAN+rVV10 single point with band energies (10 atoms, 48 k-points, bands at 1 k-point): 16 s on 4 vCPUs (Intel Xeon).", "BoltzTraP2, band interpolation and Boltzmann transport (10 atoms, 3 bands, 482 irreducible k-points): 12 s on 4 vCPUs (Intel Xeon).", "Together these used 33 vCPU-minutes."]}}